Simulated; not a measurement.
{"formula": "Cs2Ba(O2)2", "space_group": "I-42d", "property": "refractive index and optical absorption", "method": {"name": "r²SCAN by independent particles, moved to HSE06's gap, without excitons, local fields, phonons or spin–orbit coupling", "program": "dft", "known_error": "In our tests on 54 crystals with direct gaps over 1.2 eV, it missed the refractive index measured below the gap by 3% on average, while Abbe numbers were about a quarter too high, and absorption near the edge was often only half the measured."}, "notes": ["Coordinates of k are in the reciprocal axes of the conventional cell.", "The remaining notes are on the crystal's structure and ground state.", "The gap in r²SCAN is typically 20 to 30% too narrow, by our tests."], "structure": {"cell": {"a": 9.435, "c": 7.206}, "sites": [["Cs", "8d", 0.3533, 0.25, 0.125], ["Ba", "4a", 0, 0, 0], ["O", "16e", 0.0556, 0.2211, 0.222]], "relaxed_in": "r²SCAN", "starting_structure": "a guess, made by putting other elements into another crystal's structure, and relaxing or resizing it with learned potentials"}, "values": {"refractive_index_at_long_wavelengths": 1.73, "electronic_permittivity": 2.99, "refractive_index_at_589_nm": 1.76, "refractive_index_at_589_nm_by_polarisation": {"across c": 1.73, "along c": 1.8}, "birefringence_at_long_wavelengths": 0.067, "birefringence_at_589_nm": 0.067, "abbe_number": 35, "onset_of_direct_absorption_at_1_per_μm_eV": 4.23, "onset_above_band_gap_eV": 0.12, "onset_of_direct_absorption_at_10_per_μm_eV": 4.79, "direct_absorption_at_589_nm_per_μm": 0, "efficiency_of_an_ideal_solar_cell_0.5_μm_thick_by_direct_absorption_percent": 0.0}, "ground_state": {"method": "r²SCAN", "program": "dft", "energy_above_hull_meV_per_atom": 0, "magnetic_order": "none"}, "notes_on_the_results": {"notes": ["Every transition is moved up by 1.09 eV, which makes the least direct gap 4.22 eV, as in HSE06. The band gap in HSE06 is 4.12 eV, and without phonons nothing is absorbed between the two.", "The transition across r²SCAN's least direct gap, at a point near k = (0.04, 0.04, 0.43), is weak: its Kane energy 2|p|²/m is 0.03 eV, as a mean over polarisations (0.00 across c and 0.10 along c). That is summed over the 2 transitions within about 0.03 eV of the lowest. The first transition at that point whose mean Kane energy is 1 eV or more lies 2.89 eV higher.", "The polarisations' onsets lie close together: their spread, from where one reaches 1 per μm to where all do, is 0.02 eV.", "Up to 11 eV, the mean ε₂, smoothed by 0.1 eV, has peaks of 0.85 at 5.2 eV, 1.9 at 7.7 eV, 3.4 at 9.9 eV and 3.8 at 10.7 eV.", "The onsets share the error of HSE06's gap. In our tests on crystals other than halides to which it gave 4 to 6 eV, HSE06 missed 14 measured band gaps by 0.4 eV on average, nearly always too narrow, and 28 edges of absorption by as much, either way."]}, "run_times": {"this_property": ["HSE06 single point with band energies (14 atoms, 45 k-points, bands at 7 k-points): 37 s on 16 vCPUs (AMD EPYC).", "r²SCAN single point with independent-particle optics (14 atoms, 4×4×4 k-mesh, 122 bands, k·p interpolation between the k-points): 53 s on 4 vCPUs (Intel Xeon).", "r²SCAN single point with independent-particle optics (14 atoms, 4×4×4 k-mesh, 1 k-point for the optics, 38 empty bands): 20 s on 4 vCPUs (AMD EPYC).", "Together these used 15 vCPU-minutes."]}}